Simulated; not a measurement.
{"formula": "Mg3CdTe4", "space_group": "P-43m", "property": "a dopant's or impurity's charge states, levels and formation energy", "of": {"defect": "Hf on Cd's site"}, "series": ["Guests on Cd's site in Mg3CdTe4 (P-43m)", "Hf on Cd's site in different crystals"], "results": {"r²SCAN+rVV10": {"method": {"name": "r²SCAN+rVV10 supercell at one k-point, searched from several starting structures in PBEsol, corrected for its size, and set against HSE06's band edges, with the energies of the states that are stable or nearly so from a larger supercell of 96 atoms", "program": "VASP 6.6.1 for the supercells and the alignment of the band edges, and our DFT code for the host's permittivities, gap in HSE06 and competing phases, with our own scripts for the search, the relaxations and the size correction", "known_error": "As it's run here, against 33 measured levels of 4d and 5d metals on a site (21 in Si or Ge), this method was 0.18 eV off on average, or 14% of the gap (35% at worst), and mostly too high, where guessing mid-gap is 26% off. Any that it didn't find in the gap (5) count as at its edge. That passed our mark. The tests of the method as it's run here weren't blind: the calculation, and our rules for which values count, were refined after results on those cases had been seen, though nothing was fitted to them. Formation energies were checked only for 8 interstitial 3d metals in Si, and were 0.43 eV (16%) from measured ones on average, and mostly too low.", "formation_energies": "They are VASP's, all lowered by 0.01 eV, which is our DFT code's difference from it on single points at a charge of +2, each with its own elements. That is because VASP's PAW files here are lighter."}, "values": {"host_band_gap_in_HSE06_eV": 2.75, "stable_charges": [2, 1, 0], "transition_levels": [{"charges": "+2/+1", "above_valence_band_eV": 1.48, "below_conduction_band_eV": 1.27}, {"charges": "+1/0", "above_valence_band_eV": 2.29, "below_conduction_band_eV": 0.46}], "formation_energy_with_fermi_level_at_valence_band_top_eV": {"+2": -0.89, "+1": 0.59, "0": 2.88, "-1": 6.0, "-2": 9.08}, "formation_energy_with_fermi_level_in_mid_gap_eV": 1.86, "growth_for_these_energies": {"favours_the_defect": "most", "chemical_potentials_from_elements_at_0_K_eV": {"Hf": -0.87, "Cd": 0.0}, "in_equilibrium_with": ["elemental Cd", "solid CdTe from the Materials Project", "solid HfTe₂ from the Materials Project"]}, "unpaired_electrons": {"+2": 0, "+1": 1, "0": 2}}, "bader_charges": {"method": "Bader's partition of r²SCAN+rVV10's density in our DFT code, on VASP's structures and spins, in units of e. They are usually much smaller than formal charges.", "by_the_cell's_charge": {"+2": {"guest": 1.87, "atom_that_it_replaces": 0.62, "nearest_neighbours": [{"element": "Te", "count": 4, "mean_charge": -1.31, "in_the_perfect_crystal": -1.36}]}, "+1": {"guest": 1.6, "atom_that_it_replaces": 0.62, "nearest_neighbours": [{"element": "Te", "count": 4, "mean_charge": -1.41, "in_the_perfect_crystal": -1.36}]}, "0": {"guest": 1.28, "atom_that_it_replaces": 0.62, "nearest_neighbours": [{"element": "Te", "count": 4, "mean_charge": -1.5, "in_the_perfect_crystal": -1.36}]}}}, "second_code": {"method": "Our DFT code repeated the stable states in r²SCAN+rVV10 as single points on VASP's structures and spins, with its own PAW files and its own energies of the elements. It then searched each for a lower electronic state, with the spin free and the atoms held. The structures, the band edges, any change in a larger supercell and any hydrogen-like estimate are taken from the first calculation, so those aren't checked.", "levels_above_valence_band": {"(+2/+1)": {"VASP_eV": 1.48, "dft_eV": 1.47, "difference_as_percent_of_the_gap": -0.4}, "(+1/0)": {"VASP_eV": 2.29, "dft_eV": 2.29, "difference_as_percent_of_the_gap": -0.2}}, "formation_energy_from_the_elements_in_mid_gap": {"VASP_eV": 0.99, "dft_eV": 0.99, "difference_as_percent": -0.5}, "search_by_charge": {"+2": "It found no state more than 0.05 eV lower.", "+1": "It found no state more than 0.05 eV lower.", "0": "It found no state more than 0.05 eV lower."}}, "g0w0": {"method": "Our DFT code ran G₀W₀ from r²SCAN, without spin–orbit coupling, on the host's own cell, with a k-mesh of 3×3×3, and on the defect's closed shells, with the supercell's 48 sites and one k-point. A closed shell's quasiparticle gives the level with the atoms held, and our own code corrects that for the cell's size, taking its charge as a point. VASP's energy of the relaxation that follows is added where an electron leaves, and subtracted where one arrives. A level that takes several electrons at once is the mean of its steps. These levels weren't converged in the cell's size or checked against measurements, and a d or f level can depend strongly on the functional from which G₀W₀ starts.", "host's_gap_eV": 3.29, "levels": {"(+2/+1)": {"r²SCAN+rVV10's_level_as_percent_of_HSE06's_gap": 54, "G₀W₀'s_level_above_its_valence_band_eV": 1.88, "as_percent_of_its_gap": 57, "steps": [{"from_charge": 2, "to_charge": 1, "G₀W₀'s_level_with_the_atoms_held_eV": 2.09, "r²SCAN+rVV10's_relaxation_energy_eV": 0.23, "change_in_a_larger_supercell_eV": 0.03}]}}}}, "HSE06": {"method": {"name": "HSE06 supercell at one k-point, with the atoms relaxed from where r²SCAN+rVV10 left them after a search in PBEsol, and corrected for its size, with r²SCAN+rVV10's changes of energy in a larger supercell of 96 atoms", "program": "Our DFT code, after the semilocal runs in VASP 6.6.1, with our own scripts for the search, the relaxations and the size correction", "known_error": "As it's run here, against 33 measured levels of 4d and 5d metals on a site (21 in Si or Ge), this method was 0.12 eV off on average, or 10% of the gap (32% at worst), and mostly too high, where guessing mid-gap is 26% off. Any that it didn't find in the gap (6) count as at its edge. That passed our mark. The tests of the method as it's run here weren't blind: the calculation, and our rules for which values count, were refined after results on those cases had been seen, though nothing was fitted to them."}, "values": {"host_band_gap_eV": 2.75, "stable_charges": [2, 1, 0], "transition_levels": [{"charges": "+2/+1", "above_valence_band_eV": 1.38, "below_conduction_band_eV": 1.37}, {"charges": "+1/0", "above_valence_band_eV": 2.32, "below_conduction_band_eV": 0.43}]}}, "DD-RSH-CAM": {"method": {"name": "DD-RSH-CAM supercell at one k-point, with the atoms relaxed from where r²SCAN+rVV10 left them after a search in PBEsol, and corrected for its size, with r²SCAN+rVV10's changes of energy in a larger supercell of 96 atoms", "program": "Our DFT code, after the semilocal runs in VASP 6.6.1, with our own scripts for the search, the relaxations and the size correction", "known_error": "As it's run here, against 31 measured levels of 4d and 5d metals on a site (21 in Si or Ge), this method was 0.17 eV off on average, or 13% of the gap (32% at worst), and mostly too high, where guessing mid-gap is 25% off. Any that it didn't find in the gap (6) count as at its edge. That passed our mark. It gave no value for 2 more. The tests of the method as it's run here weren't blind: the calculation, and our rules for which values count, were refined after results on those cases had been seen, though nothing was fitted to them."}, "values": {"host_band_gap_eV": 3.36, "stable_charges": [2, 1, 0], "transition_levels": [{"charges": "+2/+1", "above_valence_band_eV": 1.62, "below_conduction_band_eV": 1.74}, {"charges": "+1/0", "above_valence_band_eV": 2.58, "below_conduction_band_eV": 0.77}]}}}, "formation_energy_from_the_elements_in_mid_gap": {"about": "The guest comes from its element at 0 K, and any atom that it replaces returns to its own, so no compound limits their chemical potentials. The Fermi level is in the middle of HSE06's gap, and each method has its own lowest charge there. The elements have r²SCAN's structures and magnetic orders in each method, but for weak moments and moves worth under 0.05 eV, and any change that r²SCAN found in a larger supercell is added in each. Unless it's noted otherwise, the r²SCAN and rev-vdW-DF2 values are VASP's, shifted by our DFT code's difference from it on single points in r²SCAN. The HSE06 value comes from the same code and supercells as its levels, with no dispersion forces. The rev-vdW-DF2 value comes from single points in VASP on r²SCAN's structures and spins, at each charge within 0.5 eV of the lowest in r²SCAN. HSE06's and rev-vdW-DF2's formation energies haven't been checked against measurements. HSE06's value rests on elemental Hf, and a hybrid is poorly suited to a metal with partly filled d bands.", "r²SCAN+rVV10": {"program": "VASP, shifted towards our DFT code", "charge": 2, "energy_eV": 0.99}, "HSE06": {"program": "our DFT code", "charge": 2, "energy_eV": 1.08, "by_charge_with_fermi_level_at_valence_band_top_eV": {"+2": -1.67, "+1": -0.29, "0": 2.03}}, "rev-vdW-DF2": {"program": "VASP, shifted towards our DFT code", "charge": 2, "energy_eV": 1.07}, "agreement": {"on_the_sign": "they agree", "spread_eV": 0.09, "spread_as_percent_of_the_mean_size": 9}}, "explaining_quantities": {"about": "These are for the first supercell, and the charges that came out stable, except those whose energy is only an estimate. Each functional relaxes from the last one's structure, and stops once it's predicted to gain under 8 meV more (16 in r²SCAN, after its first step), so distances may be a few hundredths of an Å off its own minimum, or still the last one's. One k-point can split bonds that should be equal, by as much as 6% for a soft centre in a narrow gap, and so a splitting of that size doesn't show a real distortion. A guest's move off its site may be false too. Orbitals are Kohn–Sham ones at the supercell's one k-point, which misses the band edges, and count from that functional's own valence-band top with no correction for the cell's charge, so they aren't transition levels. The nearest atoms needn't all be bonded.", "host_band_edges_on_r²SCAN+rVV10's_structure_with_the_mean_potentials_aligned": {"r²SCAN+rVV10": {"valence_band_top_eV": 0.0, "conduction_band_bottom_eV": 2.4}, "HSE06": {"valence_band_top_eV": -0.29, "conduction_band_bottom_eV": 2.46}}, "host_static_permittivity_in_r²SCAN_principal_values": [7.9, 7.9, 7.9], "r²SCAN+rVV10": {"moments_and_shares": "within VASP's atomic spheres", "nearest_atoms_of_the_replaced_atom_Å": {"Te": [2.83, 2.83, 2.83, 2.83]}, "by_charge": {"+2": {"no_atom_moved_in_this_functional": true, "nearest_atoms_Å": {"Te": [2.75, 2.75, 2.75, 2.75]}, "guest_off_its_site_Å": 0.01, "largest_move_of_a_host_atom_Å": 0.11, "the_cell's_moment_μB": 0, "highest_filled_orbital": {"eV": -0.39, "percent_on_the_guest": 0}, "lowest_empty_orbital": {"eV": 1.73, "percent_on_the_guest": 83}}, "+1": {"no_atom_moved_in_this_functional": true, "nearest_atoms_Å": {"Te": [2.79, 2.79, 2.79, 2.79]}, "guest_off_its_site_Å": 0.01, "largest_move_of_a_host_atom_Å": 0.06, "the_cell's_moment_μB": 1, "moment_on_the_guest_μB": 0.64, "highest_filled_orbital": {"eV": 1.66, "percent_on_the_guest": 83}, "lowest_empty_orbital": {"eV": 2.16, "percent_on_the_guest": 83}}, "0": {"nearest_atoms_Å": {"Te": [2.85, 2.85, 2.85, 2.85]}, "guest_off_its_site_Å": 0.0, "largest_move_of_a_host_atom_Å": 0.02, "the_cell's_moment_μB": 2, "moment_on_the_guest_μB": 1.15, "highest_filled_orbital": {"eV": 2.26, "percent_on_the_guest": 85}, "lowest_empty_orbital": {"eV": 3.03, "percent_on_the_guest": 39}}}}, "HSE06": {"moments_and_shares": "Hirshfeld's and Voronoi's, in our DFT code", "nearest_atoms_of_the_replaced_atom_Å": {"Te": [2.83, 2.83, 2.83, 2.83]}, "by_charge": {"+2": {"no_atom_moved_in_this_functional": true, "nearest_atoms_Å": {"Te": [2.75, 2.75, 2.75, 2.75]}, "guest_off_its_site_Å": 0.01, "largest_move_of_a_host_atom_Å": 0.11, "the_cell's_moment_μB": 0, "highest_filled_orbital": {"eV": -0.41, "percent_on_the_guest": 0}, "lowest_empty_orbital": {"eV": 2.22, "percent_on_the_guest": 61}}, "+1": {"nearest_atoms_Å": {"Te": [2.82, 2.82, 2.82, 2.82]}, "guest_off_its_site_Å": 0.0, "largest_move_of_a_host_atom_Å": 0.07, "the_cell's_moment_μB": 1, "moment_on_the_guest_μB": 0.76, "highest_filled_orbital": {"eV": 1.5, "percent_on_the_guest": 65}, "lowest_empty_orbital": {"eV": 2.73, "percent_on_the_guest": 62}}, "0": {"no_atom_moved_in_this_functional": true, "nearest_atoms_Å": {"Te": [2.85, 2.85, 2.85, 2.85]}, "guest_off_its_site_Å": 0.0, "largest_move_of_a_host_atom_Å": 0.02, "the_cell's_moment_μB": 2, "moment_on_the_guest_μB": 1.41, "highest_filled_orbital": {"eV": 2.3, "percent_on_the_guest": 65}, "lowest_empty_orbital": {"eV": 3.5, "percent_on_the_guest": 21}}}}, "DD-RSH-CAM": {"moments_and_shares": "Hirshfeld's and Voronoi's, in our DFT code", "nearest_atoms_of_the_replaced_atom_Å": {"Te": [2.84, 2.84, 2.84, 2.84]}, "by_charge": {"+2": {"no_atom_moved_in_this_functional": true, "nearest_atoms_Å": {"Te": [2.75, 2.76, 2.76, 2.76]}, "guest_off_its_site_Å": 0.01, "largest_move_of_a_host_atom_Å": 0.11, "the_cell's_moment_μB": 0, "highest_filled_orbital": {"eV": -0.42, "percent_on_the_guest": 0}, "lowest_empty_orbital": {"eV": 2.78, "percent_on_the_guest": 60}}, "+1": {"nearest_atoms_Å": {"Te": [2.82, 2.82, 2.83, 2.83]}, "guest_off_its_site_Å": 0.0, "largest_move_of_a_host_atom_Å": 0.07, "the_cell's_moment_μB": 1, "moment_on_the_guest_μB": 0.78, "highest_filled_orbital": {"eV": 1.37, "percent_on_the_guest": 65}, "lowest_empty_orbital": {"eV": 3.3, "percent_on_the_guest": 61}}, "0": {"no_atom_moved_in_this_functional": true, "nearest_atoms_Å": {"Te": [2.85, 2.86, 2.85, 2.85]}, "guest_off_its_site_Å": 0.0, "largest_move_of_a_host_atom_Å": 0.02, "the_cell's_moment_μB": 2, "moment_on_the_guest_μB": 1.44, "highest_filled_orbital": {"eV": 2.23, "percent_on_the_guest": 66}, "lowest_empty_orbital": {"eV": 4.11, "percent_on_the_guest": 23}}}}}, "structure": {"host": {"relaxed_in": "r²SCAN+rVV10", "relaxed_by": "our DFT code", "cell": {"a": 6.458}, "sites": [["Mg", "3c", 0, 0.5, 0.5], ["Cd", "1a", 0, 0, 0], ["Te", "4e", 0.2529, 0.2529, 0.2529]], "starting_structure": "an ordered model of a disordered alloy, made by putting other elements into a structure from the Materials Project or the Crystallography Open Database and relaxing it with the learned potential PET-OMat"}, "defect_in_r²SCAN+rVV10": {"supercell_vectors_Å": [[6.458, -6.458, 6.458], [6.458, -6.458, -6.458], [6.458, 12.917, 0.0]], "the_16_nearest_atoms_from_the_guest_by_charge_Å": {"+2": [["Te", -1.58, 1.58, -1.59], ["Te", -1.58, -1.6, 1.58], ["Te", 1.58, -1.6, -1.59], ["Te", 1.6, 1.59, 1.58], ["Mg", -3.27, -0.09, -3.27], ["Mg", -3.27, 3.27, 0.06], ["Mg", 3.28, 0.07, -3.26], ["Mg", 0.09, 3.28, -3.27], ["Mg", -3.28, 0.04, 3.27], ["Mg", -0.04, 3.29, 3.27], ["Mg", -0.08, -3.3, -3.27], ["Mg", 0.06, -3.3, 3.27], ["Mg", 3.3, 3.27, -0.07], ["Mg", 3.3, -0.06, 3.27], ["Mg", 3.29, -3.29, 0.06], ["Mg", -3.29, -3.29, -0.07]], "+1": [["Te", 1.61, 1.59, 1.63], ["Te", -1.6, -1.6, 1.62], ["Te", -1.6, 1.6, -1.64], ["Te", 1.6, -1.6, -1.63], ["Mg", -3.25, 3.25, 0.03], ["Mg", 3.26, 3.25, -0.04], ["Mg", 3.25, -3.25, 0.02], ["Mg", -3.25, -3.26, -0.04], ["Mg", 0.05, 3.26, -3.25], ["Mg", -0.02, 3.27, 3.25], ["Mg", 3.26, 0.04, -3.25], ["Mg", -3.26, -0.05, -3.26], ["Mg", -0.04, -3.27, -3.25], ["Mg", 0.03, -3.28, 3.25], ["Mg", -3.27, 0.03, 3.25], ["Mg", 3.28, -0.03, 3.25]], "0": [["Te", 1.64, -1.65, -1.64], ["Te", -1.65, -1.64, 1.64], ["Te", 1.65, 1.64, 1.64], ["Te", -1.65, 1.65, -1.64], ["Mg", 3.24, 0.0, -3.24], ["Mg", -0.01, -3.24, -3.24], ["Mg", -3.24, 0.0, -3.24], ["Mg", -0.01, -3.24, 3.24], ["Mg", 0.0, 3.25, -3.24], ["Mg", 0.0, 3.25, 3.24], ["Mg", 3.24, 3.24, 0.0], ["Mg", -3.25, -3.24, 0.0], ["Mg", 3.24, 0.0, 3.25], ["Mg", 3.25, -3.24, 0.01], ["Mg", -3.24, 0.01, 3.25], ["Mg", -3.25, 3.25, 0.01]]}}}, "notes": {"on all the methods": ["Charges from +2 to −4 were calculated, in a supercell of 48 atoms whose images lie 11.2 Å apart. There, at one mean-value k-point, away from Γ, VASP relaxed 66 defect structures with PBEsol, and then, with r²SCAN+rVV10, the best at each charge that the defect held. A relaxation stops, often at its first step in the second functional, once it is predicted to gain under 4 meV more in the first or 8 meV in the second (16 after its first step), and that gain is counted. One that runs out of steps may have up to 50 meV left. The size correction (after Kumagai and Oba) uses a static permittivity of 7.9. Of the structures in PBEsol, 24 began from random distortions, at charges of +2, +1, 0 and −1, and six of these came to no usable end. Where PBEsol left other forms near the best there, the lowest few were relaxed in r²SCAN+rVV10 too. Last, eight in PBEsol began from the best structure of a nearby charge. That stage found no clearly lower state that is counted.", "Only the nearest neighbours are listed, so longer bonds may be left out.", "Every value leaves out spin–orbit coupling, which in r²SCAN+rVV10 narrows the host's gap by 0.26 eV (11%). It is strong in the 5d shell of Hf, so any level or spin that involves that shell is less sure.", "The host was relaxed with its symmetry kept. On a coarser k-mesh that both codes took, VASP's gap with the supercell's PAW files differs from our DFT code's in HSE06 by −0.081 eV (−3.0%), and in DD-RSH-CAM by −0.085 eV (−2.5%). The conduction-band bottom is set by our DFT code's gap, so depths below it from VASP's cells would change by as much against VASP's own.", "DD-RSH-CAM's share of exact exchange comes from the electronic permittivity in r²SCAN, and wasn't made self-consistent. Fitted to the screening in the random-phase approximation on r²SCAN's bands, its inverse range is 1.11 Å⁻¹.", "The search can still miss a lower structure. In 91 settled defects of a random sample, twelve further random starting structures at each charge that they held lowered the least energy at some Fermi level by over 0.1 eV in 11, in r²SCAN's first supercell. The median of those falls was 0.4 eV (17% of the gap), and the largest 1.9 eV. Counting unstable charges too, 27 of 424 states fell by over 0.1 eV. This record's values include no such further random structures.", "To scale any error here, 0.1 eV is 3.6% of this crystal's gap in HSE06. The tests and other runs of ours that the methods' notes cite mostly used earlier builds of the programs."], "on r²SCAN+rVV10": ["Aligned by the mean electrostatic potential, HSE06's valence-band top lies 0.29 eV below r²SCAN+rVV10's, and its conduction-band bottom 0.06 eV above r²SCAN+rVV10's, whose gap is 2.40 eV with the supercell's settings. Unless it is said below, a deep level stays put while those edges move, so its depth changes by that edge's shift.", "With r²SCAN+rVV10, VASP also relaxed the states that are stable or nearly so in a larger supercell, of 96 atoms whose images lie 15.8 Å apart, and corrected them likewise. That changed their energies by −0.04 eV at +2, −0.02 eV at +1 and −0.01 eV at 0. The results include those changes, while the structures and the relaxation that follows a capture are the first cell's. Any other charge takes the change of the nearest one that was repeated. Counting from the valence-band top, the first cell alone gave (+2/+1) at 1.46 eV; (+1/0) at 2.29 eV.", "No negative state was found to be stable in the gap (though the crossing (0/−1) lies only 0.37 eV inside the conduction band).", "At a charge of +2, it has 4 Te at 2.75 Å, where Cd had 4 Te at 2.83 Å. At a charge of +1, with one unpaired electron and 90% of the atoms' spin on one Hf, it has 4 Te at 2.79 Å, where Cd had 4 Te at 2.83 Å. At a charge of 0, with two unpaired electrons and 89% of the atoms' spin on one Hf, it has 4 Te at 2.85 Å, where Cd had 4 Te at 2.83 Å.", "These energies put the crystal 1 meV per atom above its competing phases of other formulas, which is within the functional's error, so it is taken as level with them, which narrows the chemical potentials' range or fixes them.", "Of that relaxation, 0.10 eV is the correction for the cell's size, mostly for the ions' polarisation beyond it. The motion and its forces are only those within the cell. By the forces that set off that motion, the phonons' mean energy is 27 meV, and so the Huang–Rhys factor is 8.5. That makes the band 0.19 eV wide at half its height in the cold, and 0.27 eV at 300 K. The two states' parabolas cross 1.7 eV up, which is the classical barrier to capture without light. Any error in HSE06's gap passes into these energies. Stiff modes rule the phonons' mean energy, so the Huang–Rhys factor is a lower bound. This isn't the light of a transition within Hf's own d or f shells, which wasn't calculated. In our tests of an earlier version of this method in GaN, emission peaks were 0.15 to 0.9 eV too low, or 4 to 26% of its gap.", "At a charge of −4 at least one starting structure didn't settle, or moved atoms too far out for this cell, and is left out. Where Hf has a partly filled d or f shell, its levels are less sure, since r²SCAN misplaces such a shell.", "With the Fermi level at the valence-band top, the formation energy is 12.74 eV at a charge of −3 and 16.79 eV at −4. By these runs those charges are never stable, and in a larger cell the defect may not keep them.", "With the Fermi level less than 0.45 eV above the valence-band top its energy is below zero, so it would form until it had pushed the Fermi level back.", "HSE06 often makes so wide a gap too narrow, by a few tenths of an eV or, in the widest, by over 2 eV, so levels may lie further from one edge or both than is given, and one just inside the true gap may be missed. The edges' error also passes into the formation energies of charged states, and of those with a shallow or localised carrier.", "The chemical potentials rest on energies at 0 K in r²SCAN+rVV10, by our DFT code, of the elements, the host and any competing phases, each relaxed within its symmetry and searched for lower magnetic states in small cells. Those phases were picked from lists of known and predicted crystals by earlier calculations and learned potentials' estimates, so one may have been missed. Unmeasured cells that seem to be only the host with a little of the guest weren't counted."], "on HSE06": ["Our DFT code then relaxed the perfect cell and eight of the defect's structures in HSE06, on the same lattice but without dispersion forces. The perfect cell's atoms hardly moved. The valence-band top and the gap of 2.75 eV are HSE06's by our DFT code for the crystal's own cell, whose atoms were relaxed likewise, but on a k-mesh and with its symmetry kept. That hardly changed the gap.", "At each structure's end our DFT code searched for a lower electronic state, with the net spin free. The atoms were held in that search, so it can miss a state that is lower only once they have moved. For the states that count it found none more than 0.03 eV lower.", "With r²SCAN+rVV10, VASP also relaxed the states that are stable or nearly so in a larger supercell, of 96 atoms whose images lie 15.8 Å apart, and corrected them likewise. That changed their energies by −0.04 eV at +2, −0.02 eV at +1 and −0.01 eV at 0. HSE06 wasn't run in that cell, and its energies at those charges are given the same changes. Any other charge takes the change of the nearest one that was repeated.", "No negative state was found to be stable in the gap (though the crossing (0/−1) lies only 0.33 eV inside the conduction band).", "At a charge of +2, it has 4 Te at 2.75 Å, where Cd had 4 Te at 2.83 Å. At a charge of +1, with one unpaired electron and 77% of the atoms' spin on one Hf, it has 4 Te at 2.82 Å, where Cd had 4 Te at 2.83 Å. At a charge of 0, with two unpaired electrons and 71% of the atoms' spin on one Hf, it has 4 Te at 2.85 Å, where Cd had 4 Te at 2.83 Å.", "The defect's own relaxation in HSE06 gained 0.00 eV at +2, 0.01 eV at +1, 0.00 eV at 0, 0.00 eV at −1, 0.00 eV at −2, 0.01 eV at −3 and 0.01 eV at −4.", "Of that relaxation, 0.11 eV is the correction for the cell's size, mostly for the ions' polarisation beyond it. The motion and its forces are only those within the cell. By the forces that set off that motion, the phonons' mean energy is 26 meV, and so the Huang–Rhys factor is 12. That makes the band 0.21 eV wide at half its height in the cold, and 0.31 eV at 300 K. The two states' parabolas cross 0.95 eV up, which is the classical barrier to capture without light. Any error in HSE06's gap passes into these energies. Stiff modes rule the phonons' mean energy, so the Huang–Rhys factor is a lower bound. This isn't the light of a transition within Hf's own d or f shells, which wasn't calculated. This hybrid's light, as it's calculated here, wasn't checked against measurement.", "At a charge of −4 at least one starting structure didn't settle, or moved atoms too far out for this cell, and is left out. Where Hf has a partly filled d or f shell, its levels are less sure, since its starting structures and spins come from semilocal functionals, and a hybrid too can misplace such a shell.", "HSE06 often makes so wide a gap too narrow, by a few tenths of an eV or, in the widest, by over 2 eV, so levels may lie further from one edge or both than is given, and one just inside the true gap may be missed."], "on DD-RSH-CAM": ["Our DFT code then relaxed the perfect cell and eight of the defect's structures in DD-RSH-CAM, on the same lattice but without dispersion forces. The perfect cell's atoms moved by up to 0.01 Å, which gained 0.00 eV, and the defect's structures were given the same moves beforehand. The valence-band top and the gap of 3.36 eV are DD-RSH-CAM's by our DFT code for the crystal's own cell, whose atoms were relaxed likewise, but on a k-mesh and with its symmetry kept. That narrowed the gap by 0.01 eV. DD-RSH-CAM's share of exact exchange falls from 100% at short range to 18% at long range, which is the inverse of the crystal's electronic permittivity, and is half way between at 0.4 Å.", "At each structure's end our DFT code searched for a lower electronic state, with the net spin free. The atoms were held in that search, so it can miss a state that is lower only once they have moved. For the states that count it found none more than 0.03 eV lower.", "With r²SCAN+rVV10, VASP also relaxed the states that are stable or nearly so in a larger supercell, of 96 atoms whose images lie 15.8 Å apart, and corrected them likewise. That changed their energies by −0.04 eV at +2, −0.02 eV at +1 and −0.01 eV at 0. DD-RSH-CAM wasn't run in that cell, and its energies at those charges are given the same changes. Any other charge takes the change of the nearest one that was repeated.", "No negative state was found to be stable in the gap (though the crossing (0/−1) lies only 0.17 eV inside the conduction band).", "That puts (+2/+1) 1.27 eV and (+1/0) 0.46 eV below HSE06's conduction-band bottom.", "At a charge of +2, it has 4 Te at 2.76 Å, where Cd had 4 Te at 2.84 Å. At a charge of +1, with one unpaired electron and 78% of the atoms' spin on one Hf, it has 4 Te at 2.83 Å, where Cd had 4 Te at 2.84 Å. At a charge of 0, with two unpaired electrons and 72% of the atoms' spin on one Hf, it has 4 Te at 2.85 Å, where Cd had 4 Te at 2.84 Å.", "The defect's own relaxation in DD-RSH-CAM gained 0.00 eV at +2, 0.01 eV at +1, 0.00 eV at 0, 0.01 eV at −1, 0.01 eV at −2, 0.01 eV at −3 and 0.02 eV at −4.", "Of that relaxation, 0.09 eV is the correction for the cell's size, mostly for the ions' polarisation beyond it. The motion and its forces are only those within the cell. By the forces that set off that motion, the phonons' mean energy is 27 meV, and so the Huang–Rhys factor is 9.4. That makes the band 0.19 eV wide at half its height in the cold, and 0.28 eV at 300 K. The two states' parabolas cross 2.2 eV up, which is the classical barrier to capture without light. Any error in DD-RSH-CAM's gap passes into these energies. Stiff modes rule the phonons' mean energy, so the Huang–Rhys factor is a lower bound. This isn't the light of a transition within Hf's own d or f shells, which wasn't calculated. This hybrid's light, as it's calculated here, wasn't checked against measurement.", "At a charge of −4 at least one starting structure didn't settle, or moved atoms too far out for this cell, and is left out. Where Hf has a partly filled d or f shell, its levels are less sure, since its starting structures and spins come from semilocal functionals, and a hybrid too can misplace such a shell."]}, "run_times": ["HSE06 single point, with a search for lower states, in our DFT code, 2 runs (48 atoms): 81 to 160 s each on 8 vCPUs (AMD EPYC).", "HSE06 relaxation, with a search for lower states, in our DFT code, 9 runs (48 atoms): 78 to 1,543 s each on 8 vCPUs (AMD EPYC, Intel Xeon).", "HSE06 band edges of the host in our DFT code (8 atoms): 6 s on 16 vCPUs (AMD EPYC).", "HSE06 relaxation of the host's own cell in our DFT code (8 atoms): 12 s on 8 vCPUs (Intel Xeon).", "HSE06 band edges of the host in our DFT code (8 atoms): 13 s on 8 vCPUs (Intel Xeon).", "DD-RSH-CAM single point, with a search for lower states, in our DFT code, 2 runs (48 atoms): 216 to 2,578 s each on 8 vCPUs (AMD EPYC, Intel Xeon).", "DD-RSH-CAM relaxation, with a search for lower states, in our DFT code, 9 runs (48 atoms): 153 to 2,201 s each on 8 vCPUs (AMD EPYC, Intel Xeon).", "DD-RSH-CAM band edges of the host in our DFT code (8 atoms): 9 s on 16 vCPUs (AMD EPYC).", "DD-RSH-CAM relaxation of the host's own cell in our DFT code (8 atoms): 51 s on 8 vCPUs (Intel Xeon).", "DD-RSH-CAM band edges of the host in our DFT code (8 atoms): 52 s on 8 vCPUs (Intel Xeon).", "HSE06 single point of a reference in our DFT code, 2 runs (2 atoms): 17 to 21 s each on 8 vCPUs (AMD EPYC).", "r²SCAN+rVV10 single point, with a search for lower states, in our DFT code, 4 runs (48 atoms): 43 to 461 s each on 8 vCPUs (AMD EPYC, Intel Xeon).", "r²SCAN+rVV10 single point of a reference in our DFT code, 2 runs (2 atoms): 4 to 6 s each on 8 vCPUs (AMD EPYC).", "G₀W₀ of the host in our DFT code (8 atoms): 9 s on 16 vCPUs (AMD EPYC).", "G₀W₀ of a doped supercell in our DFT code (48 atoms): 96 s on 16 vCPUs (Intel Xeon)."]}